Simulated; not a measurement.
{"formula": "ZnGa4Al2", "space_group": "P2_1/m", "property": "plasma frequency and Fermi velocity", "method": {"name": "r²SCAN", "program": "The DFT code and BoltzTraP2 26.3.1", "known_error": "In our tests on 28 metals, its plasma frequencies missed the measured ones by 13% in the median and were mostly too high, most of all in the magnets Fe and FeSn, at 1.7 and 2.6 times the measured."}, "notes": ["BoltzTraP2 interpolated the bands from 4833 irreducible k-points. The sums over the Fermi surface are at 300 K, without spin–orbit coupling. The plasma frequency is Drude's, unscreened. All electrons are taken to have one mean free path λ, which isn't calculated. Correlations that make electrons heavier are left out."], "caution": "The crystal's structure or ground state is in some doubt; see the notes after the results.", "structure": {"cell": {"a": 6.456, "b": 5.085, "c": 7.706, "beta": 103.6}, "sites": [["Zn", "2e", 0.1673, 0.25, 0.1941], ["Ga", "2e", 0.1062, 0.25, 0.8578], ["Ga", "2e", 0.1261, 0.25, 0.5083], ["Ga", "4f", 0.4441, -0.0028, 0.7449], ["Al", "2e", 0.7466, 0.25, 0.5946], ["Al", "2e", 0.7474, 0.25, 0.0041]], "relaxed_in": "r²SCAN", "starting_structure": "a calculated one from the Alexandria database"}, "values": {"plasma_frequency_eV": 6.75, "rms_fermi_velocity_1e5_m_per_s": 9.48, "resistivity_times_mean_free_path_1e-16_ohm_m2": 11.1, "lowest_plasma_frequency_eV": 5.36, "highest_plasma_frequency_eV": 7.88, "resistivity_times_mean_free_path_along_best_axis_1e-16_ohm_m2": 8.55, "resistivity_times_mean_free_path_along_worst_axis_1e-16_ohm_m2": 15.7}, "ground_state": {"method": "r²SCAN", "program": "dft", "energy_above_hull_meV_per_atom": 121, "magnetic_order": "none"}, "notes_on_the_results": {"notes": ["The plasma frequency is 7.88 eV along b, 6.76 at 6° from [10−1] and 5.36 at 16° from [101], with a root mean square of 6.75. On their own k-mesh, these sums have 0.34 states per eV and atom at the Fermi level.", "The resistivity times λ is 8.55 × 10⁻¹⁶ Ω m² along b, 11.3 at 4° from [10−1] and 15.7 at 14° from [101], with a harmonic mean of 11.1.", "The remaining notes are on the crystal's structure and ground state.", "The crystal's relaxation moved far from the starting structure."]}, "run_times": {"this_property": ["r²SCAN single point with band energies, 11 runs (14 atoms, 200 k-points): from 11 s (bands at 88 k-points) to 57 s (bands at 1,720 k-points) on 16 vCPUs, summing to 5.4 min.", "BoltzTraP2, band interpolation and Boltzmann transport, 4 runs (14 atoms, 8 bands): from 9 s (88 irreducible k-points) to 27 s (1,720 irreducible k-points) on 4 vCPUs (Intel Xeon), summing to 62 s.", "BoltzTraP2, band interpolation and Boltzmann transport (14 atoms, 8 bands, 4,833 irreducible k-points): 91 s on 32 vCPUs (AMD EPYC).", "Together these used 2.3 vCPU-hours."]}}